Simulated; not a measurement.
{"formula": "Cs3Sr2US6", "space_group": "C2/m", "property": "refractive index and optical absorption", "method": {"name": "r²SCAN+rVV10 by independent particles, moved to HSE06's gap, without excitons, local fields, phonons or spin–orbit coupling", "program": "dft", "known_error": "We have no test on magnets, and in our tests on 54 other crystals with direct gaps over 1.2 eV, it missed the refractive index measured below the gap by 3% on average."}, "notes": ["In a magnet one shift for all transitions is crude, and those within an ion's own shell, which colour many such crystals, are missing. With uranium, spin–orbit coupling could lower the edge by anything from almost nothing to about 1.2 eV, and no value from this spectrum is corrected for that. If p, d or f levels of uranium form a band edge, spin–orbit coupling mixes them, which can brighten a weak or forbidden transition, though not one that parity forbids. r²SCAN+rVV10 misplaces the f levels of uranium, so the transitions from or to them are unreliable.", "Spin–orbit coupling, which is left out, splits a partly filled f shell, and may change the gap and this spectrum markedly.", "The onsets share the error of HSE06's gap. We have no test on such magnets, and in our tests on four magnetic dioxides of actinides HSE06 missed the measured gap by 0.3 eV on average.", "Coordinates of k are in the reciprocal axes of the conventional cell.", "The remaining notes are on the crystal's structure and ground state.", "A partly filled 5f shell has several states in r²SCAN, and a calculation can end in one that is up to 0.1 eV per atom above the lowest, with another gap and another ranking of the magnetic orders.", "The ground state's moments on uranium are the spins alone, without the orbital moments that spin–orbit coupling brings. The real moments on uranium, and their order, may be quite different, or they may vanish.", "r²SCAN puts the filled 5f levels of uranium too high and the empty ones too low, so the real gap may be much wider than r²SCAN's.", "With spin–orbit coupling a gap in r²SCAN+rVV10 is usually too narrow, so it needn't be nearer the real one than the gap without.", "r²SCAN+rVV10 can choose the wrong magnetic order, or give one to a crystal that really has none."], "caution": "The crystal's structure or ground state is in some doubt; see the notes after the results.", "values": {"refractive_index_at_long_wavelengths": 2.05, "electronic_permittivity": 4.19, "refractive_index_at_589_nm": 2.13, "refractive_index_at_589_nm_by_polarisation": {"perpendicular to the ab plane": 2.11, "along a": 2.13, "along b": 2.14}, "birefringence_at_long_wavelengths": 0.022, "birefringence_at_589_nm": 0.029, "abbe_number": 17, "onset_of_direct_absorption_at_1_per_μm_eV": 3.56, "onset_above_band_gap_eV": 0.73, "onset_of_direct_absorption_at_10_per_μm_eV": 3.75, "direct_absorption_at_589_nm_per_μm": 0, "efficiency_of_an_ideal_solar_cell_0.5_μm_thick_by_direct_absorption_percent": 1.4}, "structure": {"cell": {"a": 7.372, "b": 12.737, "c": 8.339, "beta": 106.98}, "sites": [["Cs", "2a", 0, 0, 0], ["Cs", "4g", 0, 0.3241, 0], ["Sr", "4h", 0, 0.1658, 0.5], ["U", "2d", 0, 0.5, 0.5], ["S", "4i", 0.2667, 0, 0.691], ["S", "8j", 0.2112, 0.3508, 0.6862]], "relaxed_in": "r²SCAN+rVV10", "starting_structure": "a calculated one from the Alexandria database"}, "ground_state": {"method": "r²SCAN+rVV10", "program": "dft", "energy_above_hull_meV_per_atom": 0, "magnetic_order": "ferromagnetic", "kind_of_order_is_decided_in_this_method": false}, "notes_on_the_results": {"notes": ["Every transition is moved up by 1.44 eV, which makes the least direct gap 2.92 eV, as in HSE06. The band gap in HSE06 is 2.83 eV, and without phonons nothing is absorbed between the two.", "The transition across r²SCAN+rVV10's least direct gap, at the zone-boundary point k = (0, 0, 0.5), is forbidden or nearly so: its Kane energy 2|p|²/m is under 0.01 eV. The first transition at that point whose mean Kane energy is 1 eV or more lies 2.41 eV higher.", "Direct absorption that is under 1 per μm, but can still matter in a thick piece, begins at the least direct gap of 2.92 eV.", "The polarisations' onsets lie close together: their spread, from where one reaches 1 per μm to where all do, is 0.03 eV.", "Up to 10 eV, the mean ε₂, smoothed by 0.1 eV, has peaks of 2.9 at 4.2 eV, 4.1 at 5.5 eV, 3.7 at 6.5 eV and 5.6 at 9.2 eV.", "Sunlight (AM1.5G) offers 2.9 mA/cm² above the band gap of 2.83 eV, of which a film 500 nm thick on a mirror, with no reflection at its front, absorbs 0.6 by direct transitions. With only the radiative loss of a perfect absorber with that gap, a film's efficiency would be 1.4%.", "The remaining notes are on the crystal's structure and ground state.", "The magnetic order is undecided, since the lowest states are too close to rank with confidence. The spins lie 7.4 Å or more apart and hardly couple, so they would be paramagnetic at all but the lowest temperatures."]}, "run_times": {"this_property": ["HSE06 single point with band energies, 2 runs (12 atoms, 3×3×3 k-mesh, bands at 7 k-points, spin-polarised): 3.9 to 4.9 min each on 16 vCPUs (AMD EPYC).", "PBEsol+U single point, 2 runs (12 atoms, 8 k-points, spin-polarised): 17 to 19 s each on 4 vCPUs (Intel Xeon).", "PBEsol+U search for the lowest filling of the orbitals (12 atoms, 8 k-points, spin-polarised, light settings): 2.4 min on 4 vCPUs (Intel Xeon).", "r²SCAN+rVV10 single point with independent-particle optics, 2 runs (12 atoms, 100 k-points, spin-polarised): 1.7 min (1 k-point for the optics, 42 empty bands) and 12 min (88 empty bands, k·p interpolation between the k-points) on 16 vCPUs (Intel Xeon).", "Together these used 6.2 vCPU-hours."]}}